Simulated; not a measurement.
{"formula": "C7H5NO5Sr", "space_group": "P-1", "property": "band gap under pressure", "method": {"name": "r²SCAN+rVV10, from cells of slightly less and more volume with the shape and atoms relaxed, at 0 K", "program": "dft", "known_error": "In our tests of r²SCAN on nine mostly stiff crystals without moments, the gap's dE/d ln V was on average 1.0 eV from the measured one and its dE/dP 7 meV per GPa, though a soft crystal's error per GPa can be many times that."}, "notes": ["The remaining notes are on the crystal's structure and ground state.", "The gap in r²SCAN+rVV10 is typically 20 to 30% too narrow, by our tests."], "caution": "Some of these results are doubtful; see the notes after them.", "structure": {"cell": {"a": 6.377, "b": 6.771, "c": 9.953, "alpha": 94.79, "beta": 92.14, "gamma": 118.1}, "sites": [["Sr", "2i", 0.1872, 0.3731, 0.1173], ["C", "2i", 0.0859, 0.8248, 0.1953], ["C", "2i", 0.1693, 0.8041, 0.3348], ["C", "2i", 0.1934, 0.9584, 0.4428], ["C", "2i", 0.2449, 0.925, 0.5726], ["C", "2i", 0.2754, 0.6069, 0.474], ["C", "2i", 0.2863, 0.7446, 0.5895], ["C", "2i", 0.35, 0.7045, 0.7279], ["O", "2i", 0.0493, 0.9884, 0.181], ["O", "2i", 0.0533, 0.6724, 0.1026], ["O", "2i", 0.298, 0.7976, 0.8282], ["O", "2i", 0.4577, 0.2565, 0.9651], ["O", "2i", 0.4516, 0.586, 0.735], ["N", "2i", 0.213, 0.6311, 0.3497], ["H", "2i", 0.1687, 0.1004, 0.4225], ["H", "2i", 0.2548, 0.0372, 0.6598], ["H", "2i", 0.3155, 0.4697, 0.4838], ["H", "2i", 0.377, 0.1166, 0.9048], ["H", "2i", 0.4472, 0.7714, 0.9645]], "relaxed_in": "r²SCAN+rVV10", "starting_structure": "a measured one from the Crystallography Open Database"}, "values": {"gap_slope_with_pressure_meV_per_GPa": -23.0, "gap_slope_with_log_volume_eV": 0.77, "least_direct_gap_slope_with_log_volume_eV": 0.78, "hydrostatic_bulk_modulus_GPa": 33.6}, "ground_state": {"method": "r²SCAN+rVV10", "program": "dft", "energy_above_hull_meV_per_atom": 161, "band_gap_eV": 3.37, "magnetic_order": "none"}, "notes_on_the_results": {"notes": ["With 2% less and more volume (steps of 0.02 in ln V), and the shape and atoms relaxed, the pressure changes by +0.72 and −0.63 GPa, which is a bulk modulus of 33.6 GPa. Each 1% of volume changes a by 0.33%, b by 0.29% and c by 0.16%, and the angles too.", "The r²SCAN+rVV10 gap changes by −16 meV when squeezed and by +15 meV when stretched, so dE/d ln V is 0.77 eV and dE/dP is −23.0 meV per GPa.", "The least direct gap changes by −16 meV when squeezed and by +15 meV when stretched, so its dE/d ln V is 0.78 eV and its dE/dP is −23.1 meV per GPa.", "A slope of under 1 eV in the volume is within the method's error, so even its sign is unsure."]}, "run_times": {"this_property": ["r²SCAN+rVV10 relaxation in a fixed cell, 11 runs (38 atoms, 120 k-points): from 29 s (4 steps) to 71 s (7 steps) on 16 vCPUs (AMD EPYC), summing to 8.9 min.", "r²SCAN+rVV10 single point with band energies, 3 runs (38 atoms, 32 k-points): from 14 s (bands at 65 k-points) to 18 s (bands at 98 k-points) on 16 vCPUs, summing to 50 s.", "Together these used 2.6 vCPU-hours."]}}